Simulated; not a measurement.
{"step": "CH3NH* → CH2NH* + H*", "face": "HfSi(210)", "about": "Part of a network of reactions for the thermal atomic layer deposition of HfSi on itself. The slab was cut from the crystal at rev-vdW-DF2's lattice (a = 6.878, b = 3.778, c = 5.234 Å), and is 6.0 Å thick, with its lowest 42% of atoms held and Si outermost. In rev-vdW-DF2 it had the lowest surface energy of 39 endings of 9 low-index faces that aren't polar, each in its smallest cell, at chemical potentials midway between those of the film's equilibria with its two neighbouring solids. In rev-vdW-DF2's tests of this slab with Cl, CO and an adatom, a finer k-mesh than the energies' moved an energy of adsorption by up to 0.004 eV (0.2%), a wider cell (where the site was the same) by 0.009 eV (0.5%), and more held layers by 0.07 eV (4.1%), where the percentages are of those energies' mean size.", "method": "Plane-wave PAW DFT in our DFT code. rev-vdW-DF2 made the structures and vibrations, from starts that learned potentials proposed, and r²SCAN+rVV10, optB88-vdW and RPBE are single points on those structures. optB88-vdW is close kin to rev-vdW-DF2, so their agreement shows little, and RPBE has no dispersion, so it binds large fragments too weakly. A star marks what is adsorbed. Each fragment is alone in its cell on a clean face, where a film that grows is crowded and rough. Energies are electronic, with no zero-point energy unless they say so. The slab is Hf24Si24, with its lowest 20 atoms held, in a cell of 1.07 nm² by 22.5 Å, with a dipole correction. Its k-mesh is 2×2 shifted for structures and 3×3 for energies, which are extrapolated from a Gaussian smearing of 0.2 eV. Each energy had a search for lower electronic states. rev-vdW-DF2's also tested for a magnet, and the other methods have spin only where it found one. Wavenumbers are with the slab held still, so by the reduced mass the stretch of a bond to one of its atoms is too low, by up to about half where that atom is much the lighter. Reactants and products are each at their lowest found, and apart, from runs that aren't among those timed here. Atoms count as bonded within 1.22 times the sum of their covalent radii plus 0.1 Å, and hollows of different stacking aren't told apart.", "search": "The learned potential PET-MAD began 18 scans and 40 guesses with the bonds half made, and refined the lowest, which it also tried at 24 other places. Another learned potential climbed from 32 copies of the lowest tops. DFT tried 3 of the lowest paths, and a lower one may exist. Moves between sites and conformers are taken to be faster than the step. One calculator jumped between all these structures, which is the likely cause of any warning on its trajectory's energy.", "known_errors": ["Against 15 barriers of small molecules on Ru, Rh, Ir and NiAl, derived from measurements (three are those of functionals that match molecular beams, one of them RPBE), the mean absolute error was 0.41 eV (46% of the mean size) in rev-vdW-DF2, 0.50 (55%) in r²SCAN+rVV10, 0.35 (39%) in optB88-vdW and 0.16 (18%) in RPBE. On average rev-vdW-DF2 put the 7 from the gas 0.56 eV (77%) too low, the 5 splittings on the surface 0.29 eV (31%) too low and the 3 recombinations 0.28 eV (22%) too high. In rev-vdW-DF2, 29 differences between them of over 0.2 eV (0.87 on average) were 58% off, and 86% had the right sign. So rev-vdW-DF2 missed our pass mark (0.2 eV and 25%, with differences under 50% off and 85% right in sign). RPBE met it. Trends between faces are barely tested. No measured case had a halogen, a precursor or a large ligand, or was on Mo or a silicide.", "A random 162 steps were searched again on PET-MAD alone, about three times as hard and from another seed. In rev-vdW-DF2 its top was over 0.1 eV lower (about 14% of a typical barrier) in 24, and that much higher in 11. Only 10 of the lower ones were converged saddles that lead to the products, and those were at most 0.5 eV lower.", "As a test of the program alone, VASP made r²SCAN+rVV10 single points on the same structures for 1099 steps of smaller fragments without spin. Its barriers differed from our DFT code's by a mean 0.004 eV (0.6% of their mean size), and by at most 0.03."], "outcome": "The top is a saddle that was converged on DFT's forces, with a negative curvature along its mode. DFT relaxations from its two sides gave the structures before and after it. Those could stop at 0.05 eV/Å, so either may be a shelf and no true minimum.", "top_above_the_reactants_eV": {"rev-vdW-DF2": 0.9, "r²SCAN+rVV10": 0.99, "optB88-vdW": 0.91, "RPBE": 1.03, "range": "0.13 eV, 14% of their mean size (0.09 eV without RPBE)"}, "reaction_energy_eV": {"rev-vdW-DF2": 0.14, "r²SCAN+rVV10": 0.14, "optB88-vdW": 0.17, "RPBE": 0.41, "range": "0.27 eV, 126% of their mean size (0.03 eV without RPBE)", "signs": "agree"}, "rates": {"about": "By transition-state theory, at kT/h over the highest in free energy of the top and the two sides, with no tunnelling, diffusion or count of equivalent paths. Where two fragments meet, a constant is per site, and is to be multiplied by both coverages. The adsorbate's atoms vibrate harmonically on a rigid slab, with imaginary modes and those under 50 cm⁻¹ raised to that, which understates the entropy of what is loosely bound.", "°C": [200, 300, 400], "forward": {"rev-vdW-DF2_zero_point_change_to_the_top_eV": -0.2, "rev-vdW-DF2_prefactor_over_the_top_at_300_°C_per_s": "4.9e+12", "log10_rate_constant_per_s": {"rev-vdW-DF2": [5.2, 6.6, 7.5], "r²SCAN+rVV10": [4.2, 5.8, 6.9], "optB88-vdW": [5.0, 6.4, 7.4], "RPBE": [3.8, 5.4, 6.5], "range": [1.4, 1.2, 1.0], "range_without_RPBE": [1.0, 0.8, 0.6]}}, "backward": {"rev-vdW-DF2_zero_point_change_to_the_top_eV": -0.05, "rev-vdW-DF2_prefactor_over_the_top_at_300_°C_per_s": "2.8e+13", "log10_rate_constant_per_s": {"rev-vdW-DF2": [5.9, 7.3, 8.3], "r²SCAN+rVV10": [4.9, 6.5, 7.6], "optB88-vdW": [6.0, 7.4, 8.3], "RPBE": [7.3, 8.5, 9.3], "range": [2.4, 2.0, 1.7], "range_without_RPBE": [1.1, 0.9, 0.7]}}}, "in_rev-vdW-DF2": {"apart": {"CH3NH*": "N to 1 Hf and 1 Si", "CH2NH*": "C to 1 Si; N to 2 Hf", "H*": "H to 2 Hf"}, "along_the_path": {"before": {"eV_against_the_top_on_the_structures_mesh": -0.86, "parting_C1–H4_Å": 1.1, "bonded": "N to 1 Hf"}, "top": {"eV_against_the_top_on_the_structures_mesh": 0.0, "parting_C1–H4_Å": 1.74, "bonded": "H to 2 Hf; N to 1 Hf"}, "after": {"eV_against_the_top_on_the_structures_mesh": -0.28, "parting_C1–H4_Å": 3.7, "bonded": "H to 2 Hf; N to 1 Hf"}}, "at_the_top": {"bonds_to_the_slab_Å": {"H4–Hf(s)": [2.1, 2.19], "N5–Hf(s)": [2.2]}, "own_bonds_Å": {"C1–H2": 1.1, "C1–H3": 1.09, "C1–N5": 1.34, "N5–H6": 1.03}, "bader_charge_e": -0.7, "bader_charges_e": {"C1": 0.45, "H2": 0.03, "H3": 0.05, "H4": -0.38, "N5": -1.21, "H6": 0.36}, "work_function_eV": {"clean": 4.4, "with_it": 4.05}, "d_band_centre_of_the_bonded_atoms_when_clean_eV": 1.4, "largest_move_of_a_slab_atom_Å": 0.25, "wavenumbers_cm-1": "652i 115 166 271 309 378 527 695 800 1029 1049 1162 1267 1330 1439 2949 3061 3369", "structure_Å": "C1 0.00 0.00 1.93; H2 0.86 0.68 1.80; H3 0.12 -0.76 2.71; H4 0.51 -1.13 0.71; N5 -1.21 0.46 1.60; H6 -1.96 -0.11 2.01; Hf(s) 1.19 0.14 -0.82; Hf(s) 0.56 -3.02 -0.40; Hf(s) -1.81 1.51 -0.24"}}, "run_times": ["a search for a fragment's poses with the learned potential PET-MAD (54 atoms): 170 s on 16 vCPUs (Intel Xeon).", "a search for a step's saddles with the learned potential PET-MAD (54 atoms): 533 s on 16 vCPUs (AMD EPYC).", "rev-vdW-DF2 search for a saddle and its ends in our DFT code, with the learned potential PET-MAD choosing the steps (54 atoms): 1,457 s on 16 vCPUs (Intel Xeon).", "rev-vdW-DF2 relaxation of a slab in our DFT code (48 atoms): 69 s on 16 vCPUs (Intel Xeon).", "rev-vdW-DF2 single point on a slab in our DFT code, with a search for lower electronic states, 3 runs (48 to 54 atoms): 25 to 659 s each on 16 vCPUs (Intel Xeon).", "r²SCAN+rVV10 single point on a slab in our DFT code, with a search for lower electronic states, 2 runs (48 to 54 atoms): 90 to 113 s each on 16 vCPUs (AMD EPYC).", "optB88-vdW single point on a slab in our DFT code, with a search for lower electronic states, 2 runs (48 to 54 atoms): 50 to 77 s each on 16 vCPUs (AMD EPYC, Intel Xeon).", "RPBE single point on a slab in our DFT code, with a search for lower electronic states, 2 runs (48 to 54 atoms): 24 to 92 s each on 16 vCPUs (AMD EPYC, Intel Xeon).", "searches for saddles and their ends with a learned potential, and not DFT (54 atoms): 29 s on one shared H100.", "rev-vdW-DF2 force constants of an adsorbate by finite differences in our DFT code (54 atoms): 420 s on 16 vCPUs (Intel Xeon)."]}